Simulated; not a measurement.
{"formula": "Ac4Rh3", "space_group": "C2/m", "property": "Bader charges", "method": {"name": "r²SCAN, with Bader's analysis of the density", "program": "our DFT code", "known_error": "In our tests on over 100 crystals, our DFT code's and VASP's mean charges of an element differed by 0.01 e in the median, and by about 0.3 e at most, in perchlorates, where our DFT code's match a calculation with all the electrons."}, "notes": ["Sites are numbered by element in the order of the structure's list, and are given only where an element's atoms differ by 0.05 e or more.", "A Bader charge is not an oxidation state: in a salt it's usually smaller, and in an alloy it also counts how the atoms share the space.", "Our own script averages the atoms' charges, and gives any maximum of the density on a bond between two like atoms of a non-metal or metalloid to those atoms.", "Electrons between the atoms, as in an electride, count as an atom's unless the density has a maximum there.", "The values leave out spin–orbit coupling."], "structure": {"cell": {"a": 15.157, "b": 4.452, "c": 7.505, "beta": 119.49}, "sites": [["Ac", "4i", 0.134, 0, 0.7998], ["Ac", "4i", 0.3755, 0, 0.7071], ["Rh", "2a", 0, 0, 0], ["Rh", "4i", 0.2396, 0, 0.24]], "relaxed_in": "r²SCAN", "starting_structure": "a calculated one from the Alexandria database"}, "values": {"mean_charges_e": {"Ac": 1.27, "Rh": -1.7}, "charges_of_unlike_sites_e": {"Ac1": 1.21, "Ac2": 1.33, "Rh1": -1.57, "Rh2": -1.76}, "mean_basin_volumes_Å3": {"Ac": 31.8, "Rh": 31.1}}, "ground_state": {"method": "r²SCAN", "program": "our DFT code", "energy_above_hull_meV_per_atom": 7, "magnetic_order": "none"}, "notes_on_the_results": {"notes": ["The remaining notes are on the crystal's structure and ground state.", "An estimate puts this formula's other structure higher. It rests on a stored DFT result in our DFT code's r²SCAN+rVV10, shifted by a fit to the scale of our DFT code's r²SCAN. Only the shift depends on a structure that a learned potential relaxed."]}, "run_times": {"this_property": ["Our DFT code, r²SCAN single point with Bader charges (7 atoms, 384 k-points): 1.7 min on 4 vCPUs (Intel Xeon)."]}}